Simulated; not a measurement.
{"formula": "K3LuSi2O7", "space_group": "P6_3/mmc", "property": "lattice thermal conductivity", "of": {"temperature_K": 300}, "method": {"name": "harmonic phonons by finite displacements in r²SCAN", "program": "Our DFT code for the forces and phonopy 4.13 for the interpolation, with our own scripts for the force constants and sums", "known_error": "In our tests of r²SCAN, 11 of 136 crystals with a measured structure had an imaginary mode, and in 7 crystals whose lowest mode was at 20i to 73i cm⁻¹, VASP's lay within 9 cm⁻¹ of it."}, "notes": ["The remaining notes are on the crystal's structure and ground state.", "The gap in r²SCAN is typically 20 to 30% too narrow, by our tests."], "caution": "Some of these results are doubtful; see the notes after them.", "values": {"conductivity_W_per_m_K": null}, "structure": {"cell": {"a": 5.723, "c": 13.979}, "sites": [["K", "2b", 0, 0, 0.25], ["K", "4f", "1/3", "2/3", 0.5892], ["Lu", "2a", 0, 0, 0], ["Si", "4f", "1/3", "2/3", 0.1318], ["O", "2c", "1/3", "2/3", 0.25], ["O", "12k", 0.1781, 0.3562, 0.0952]], "relaxed_in": "r²SCAN", "starting_structure": "a measured one from the Crystallography Open Database"}, "ground_state": {"method": "r²SCAN", "program": "our DFT code", "energy_above_hull_meV_per_atom": 0, "magnetic_order": "none"}, "notes_on_the_results": {"notes": ["No conductivity was calculated, since the Boltzmann equation needs every phonon to be real.", "There are imaginary modes at 1 of the 4 wavevectors that were calculated. The lowest calculated mode is 34i cm⁻¹ at Γ. It has 64% of its kinetic energy on O and 34% on K. O moves furthest. So the crystal would distort at 0 K, unless zero-point motion prevents it. Heat can make such a structure stable, which harmonic phonons can't show."]}, "run_times": {"this_property": ["Our DFT code, r²SCAN single point (26 atoms, 32 k-points): 15 s on 4 vCPUs (AMD EPYC).", "Our DFT code, r²SCAN single point, 46 runs: from 9 s (26 atoms, 32 k-points) to 26 s (52 atoms, 16 k-points) on 16 vCPUs (AMD EPYC), summing to 13 min.", "Our DFT code, r²SCAN DFPT permittivity and Born charges with their ground state (26 atoms, 32 k-points, further k-points of its own for the field's response): 20 s on 16 vCPUs (AMD EPYC).", "phonopy, phonon spectrum and thermal properties from given force constants (26 atoms): 5 s on 4 vCPUs (AMD EPYC).", "phonopy, phonon density of states from given force constants (26 atoms): 3 s on 4 vCPUs (AMD EPYC).", "Together these used 3.6 vCPU-hours."]}}